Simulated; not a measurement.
{"formula": "AuS", "space_group": "C2/m", "property": "electric field gradients and quadrupole couplings", "method": {"name": "r²SCAN+rVV10", "program": "dft", "known_error": "These runs use's own PAW data, which differ from the ground state's."}, "notes": ["The gradients are for atoms at rest. Vzz is the tensor's principal value of largest size. A coupling is the size of eQVzz/h, for the isotope's tabulated quadrupole moment Q (Stone, IAEA, INDC(NDS)-0833, 2021). A site's number counts its element's sites in the structure's order.", "Spin–orbit coupling is left out, which can move the gradients at and beside Au. In our tests it moved some heavy elements' by next to nothing, and Bi's in Bi₂Se₃ by over half."], "caution": "The crystal's structure or ground state is in some doubt; see the notes after the results.", "structure": {"cell": {"a": 8.185, "b": 3.503, "c": 6.198, "beta": 103.95}, "sites": [["Au", "2a", 0, 0, 0], ["Au", "2d", 0, 0.5, 0.5], ["S", "4i", 0.1454, 0, 0.7252]], "relaxed_in": "r²SCAN+rVV10", "starting_structure": "a calculated one from the Open Quantum Materials Database"}, "values": {"sites": {"Au1": {"Vzz_1e21_V_per_m2": -51.2, "asymmetry": 0.0, "Vzz_axis": "towards a neighbouring S", "isotope": "197Au", "quadrupole_coupling_size_MHz": 678, "highest_NQR_line_MHz": 339}, "Au2": {"Vzz_1e21_V_per_m2": 23.2, "asymmetry": 0.4, "Vzz_axis": "at 88° to its shortest bond (to S)", "isotope": "197Au", "quadrupole_coupling_size_MHz": 307, "highest_NQR_line_MHz": 158}, "S": {"Vzz_1e21_V_per_m2": -7.63, "asymmetry": 0.17, "isotope": "33S", "quadrupole_coupling_size_MHz": 12.8, "highest_NQR_line_MHz": 6.43}}}, "ground_state": {"method": "r²SCAN+rVV10", "program": "dft", "energy_above_hull_meV_per_atom": 0, "magnetic_order": "none"}, "notes_on_the_results": {"notes": ["By Löwdin's projections in the DFT code, Au1's d orbitals hold 9.65 electrons, and dxy + dx²−y² − (dxz + dyz)/2 − dz² is +0.26, with z along the axis of Vzz; Au2's d orbitals hold 9.38 electrons, and dxy + dx²−y² − (dxz + dyz)/2 − dz² is −0.44, with z along the axis of Vzz. These counts move charge from anions to cations, so they compare only between sites with like neighbours, and to about 0.03 electron. A positive imbalance makes Vzz more positive, but uneven p orbitals, which aren't counted, often outweigh it.", "The gradient at Au1 and Au2 is less sure than the known error says. Those of linear gold(I) were 11 to 38% too small, and those of square-planar gold(III) up to 1.9 mm/s off, most of all where the measured one is near zero.", "The remaining notes are on the crystal's structure and ground state.", "At its size, the gap in r²SCAN+rVV10 is typically 20 to 40% too narrow, by our tests, and can be under half the real one."]}, "run_times": {"this_property": ["r²SCAN+rVV10 single point with electric field gradients (4 atoms, 480 k-points): 10 s on 4 vCPUs (Intel Xeon).", "r²SCAN+rVV10 single point (4 atoms, 480 k-points): 13 s on 4 vCPUs (AMD EPYC).", "Together these used 92 vCPU-seconds."]}}